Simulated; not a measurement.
{"conductor": "Co (hcp)", "space_group": "P6_3/mmc (194)", "shape": "a free-standing (10-10) film with both faces ending in Co that, as cut, lies 0.71 Å above the next layer", "atoms_in_the_bare_cut's_repeat": "Co10", "nominal_thickness_nm_at_PBEsol's_lattice": 1.06, "series": ["The (10-10) films of Co (hcp) with both faces ending in Co that, as cut, lies 0.71 Å above the next layer", "Conductors' bare films of about 1.15 nm in thickness"], "about": "The ballistic conductance counts the channels that are open along the current, with the atoms at rest. It's the most that this perfect periodic structure could pass, with ideal contacts, and isn't a resistivity: a real line conducts far less once it's longer than a mean free path, and roughness can scatter its surface's states most.", "method": "Plane-wave PAW DFT in VASP, in PBEsol, r²SCAN and RPBE, at 450 eV, with the datasets Co, about 15 Å of vacuum and no dipole correction. The structure is PBEsol's, and in r²SCAN and RPBE it's scaled evenly to that method's own bulk volume, without being relaxed again. The self-consistent run, which gives the work function, has a Gaussian smearing of 0.06 eV, and k-points that span 60 Å or more. In its fixed potential we took the bands and their slopes at 2004 k-points in PBEsol, on a mesh that is 3 times as fine near the Fermi level. Our own script then continued each level linearly across its cell of that mesh, found the chemical potential at 300 K, and averaged the number of open channels over the electrons' energies. The bulk's values are calculated likewise, along the same direction. The nominal thickness is that of a layer that holds the conductor's atoms at the bulk's mean volume for an atom. The excess energy is at 0 K, over as much of the bulk crystal as its atoms make. 1 fΩ m² is 10⁻¹⁵ Ω m², and one quantum is 77.5 µS.", "structure_found_by": "It's a flat cut through the crystal. It keeps PBEsol's bulk lattice along its plane, in the shortest repeat. PBEsol relaxed all its atoms, both as cut and from a shaken start with no symmetry. The shaken one ended no lower, to within 5 meV, so PBEsol then relaxed the other. Longer repeats and other packings weren't searched, so it needn't be the lowest form, and a real film might reconstruct or break up. PBEsol's relaxation has 0.1 eV of smearing, and k-points that span 40 Å or more. With those it also tried a start with parallel moments and one with mixed signs, and larger moments where a start didn't settle. As in the bulk, it was relaxed with moments, and the lowest state was kept. The other methods start from its moments. Each method's final run also started from larger moments, whose state is taken, with no further relaxation, if it's over 3 meV lower. Another magnetic order may be lower still.", "tests": "Our sums gave free electrons' exact conductance within 1% in one, two and three dimensions, but they can miscount at a node or a small gap, usually upwards, unless the mesh there is very fine. Several metals' bulk conductances are within about 1% of those that a second code, our DFT code, gave by another method, and CoSi's and CuAl2's within 3%. A finer mesh moved most tested bulks' by at most about 1%. In seven films, of Cu, Ru, Mo, NiAl, MoP, CoSi and NbAs, a cutoff of 600 eV, 5 Å more vacuum, denser k-points or a finer mesh for the bands moved r²SCAN's conductance by at most 1.1%, its excess energy by 0.4% and its work function by 0.03 eV (0.7%). ", "lab_check": "The conductance hasn't been checked against measurements. The work functions missed our check, on 24 clean faces of ten elements, in films of 1.5 nm or more, against Derry, Kern and Worth's recommended values (as arXiv:1902.07811 quotes them). On average r²SCAN's were 0.28 eV (5.9%) off, PBEsol's 0.20 eV (4.2%) and RPBE's 0.41 eV (8.7%), mostly too low, where our mark was 5%. Their changes between faces were 38 to 43% off, against a mark of 35%, though about 89% had the right sign.", "results": {"PBEsol": {"ballistic_conductance_along": {"[1-210]": {"in_quanta_of_2e2_over_h_per_nm_of_width": 16.5, "per_area_of_the_cross_section_per_fOhm_m2": 1.2, "the_bulk's_per_fOhm_m2": 1.12, "over_the_bulk's": 1.08, "quanta_with_the_chemical_potential_shifted_by_eV": {"-0.2": 16.8, "-0.1": 16.6, "+0.1": 16.5, "+0.2": 17.3}, "percent_in_the_up_spin": 45, "conductivity_over_the_bulk's_if_all_states_had_one_lifetime": 1.12}, "[0001]": {"in_quanta_of_2e2_over_h_per_nm_of_width": 14.1, "per_area_of_the_cross_section_per_fOhm_m2": 1.03, "the_bulk's_per_fOhm_m2": 1.39, "over_the_bulk's": 0.743, "quanta_with_the_chemical_potential_shifted_by_eV": {"-0.2": 13.5, "-0.1": 13.4, "+0.1": 15.0, "+0.2": 15.2}, "percent_in_the_up_spin": 38, "conductivity_over_the_bulk's_if_all_states_had_one_lifetime": 0.654}}, "density_of_states_at_the_chemical_potential_per_eV_and_atom_of_the_conductor": 0.827, "the_bulk's_density_of_states": 0.832, "work_function_eV": 4.85, "excess_energy_eV_per_atom": 0.326, "excess_energy_per_nominal_surface_J_m2": 2.69, "moments_in_the_atoms'_spheres_muB": {"least": 1.58, "most": 1.77, "sum": 16.4}}, "r²SCAN": {"lengths_scaled_by": 1.0093, "ballistic_conductance_along": {"[1-210]": {"in_quanta_of_2e2_over_h_per_nm_of_width": 16.5, "per_area_of_the_cross_section_per_fOhm_m2": 1.19, "the_bulk's_per_fOhm_m2": 1.06, "over_the_bulk's": 1.12, "quanta_with_the_chemical_potential_shifted_by_eV": {"-0.2": 15.6, "-0.1": 15.6, "+0.1": 16.6, "+0.2": 17.2}, "percent_in_the_up_spin": 49, "conductivity_over_the_bulk's_if_all_states_had_one_lifetime": 1.11}, "[0001]": {"in_quanta_of_2e2_over_h_per_nm_of_width": 13.7, "per_area_of_the_cross_section_per_fOhm_m2": 0.992, "the_bulk's_per_fOhm_m2": 1.37, "over_the_bulk's": 0.726, "quanta_with_the_chemical_potential_shifted_by_eV": {"-0.2": 13.7, "-0.1": 13.2, "+0.1": 14.4, "+0.2": 15.4}, "percent_in_the_up_spin": 45, "conductivity_over_the_bulk's_if_all_states_had_one_lifetime": 0.723}}, "density_of_states_at_the_chemical_potential_per_eV_and_atom_of_the_conductor": 0.814, "the_bulk's_density_of_states": 0.786, "work_function_eV": 4.74, "excess_energy_eV_per_atom": 0.289, "excess_energy_per_nominal_surface_J_m2": 2.34, "moments_in_the_atoms'_spheres_muB": {"least": 1.8, "most": 1.97, "sum": 18.48}}, "RPBE": {"lengths_scaled_by": 1.0247, "ballistic_conductance_along": {"[1-210]": {"in_quanta_of_2e2_over_h_per_nm_of_width": 16.3, "per_area_of_the_cross_section_per_fOhm_m2": 1.16, "the_bulk's_per_fOhm_m2": 1.07, "over_the_bulk's": 1.09, "quanta_with_the_chemical_potential_shifted_by_eV": {"-0.2": 16.5, "-0.1": 16.3, "+0.1": 16.2, "+0.2": 17.0}, "percent_in_the_up_spin": 46, "conductivity_over_the_bulk's_if_all_states_had_one_lifetime": 1.11}, "[0001]": {"in_quanta_of_2e2_over_h_per_nm_of_width": 13.8, "per_area_of_the_cross_section_per_fOhm_m2": 0.981, "the_bulk's_per_fOhm_m2": 1.34, "over_the_bulk's": 0.735, "quanta_with_the_chemical_potential_shifted_by_eV": {"-0.2": 13.8, "-0.1": 13.6, "+0.1": 14.7, "+0.2": 15.0}, "percent_in_the_up_spin": 40, "conductivity_over_the_bulk's_if_all_states_had_one_lifetime": 0.679}}, "density_of_states_at_the_chemical_potential_per_eV_and_atom_of_the_conductor": 0.917, "the_bulk's_density_of_states": 0.903, "work_function_eV": 4.53, "excess_energy_eV_per_atom": 0.255, "excess_energy_per_nominal_surface_J_m2": 2.0, "moments_in_the_atoms'_spheres_muB": {"least": 1.66, "most": 1.83, "sum": 17.12}}}, "agreement_on_the_conductance_per_area": {"[1-210]": {"range_across_methods_as_percent_of_their_mean": 4, "it_is": "above the bulk's in every method"}, "[0001]": {"range_across_methods_as_percent_of_their_mean": 5, "it_is": "below the bulk's in every method"}}, "inside_the_film": {"about": "In PBEsol. The shares of the conductance along [1-210] weigh each state by its projections on the atoms' spheres, which favour d orbitals.", "layers": 10, "spacings_of_the_top_layers_in_the_bulk_and_here_A": [[0.708, 0.612], [1.417, 1.435], [0.708, 0.695]], "percent_of_the_conductance_by_layer_from_the_top": [["Co", 11.2], ["Co", 9.8], ["Co", 10.2], ["Co", 9.3], ["Co", 9.6], ["Co", 9.6], ["Co", 9.3], ["Co", 10.2], ["Co", 9.8], ["Co", 11.2]]}, "structure_in_PBEsol": {"repeat_A": [[2.454, 0.0, 0.0], [0.0, 3.9624, 0.0]], "currents'_directions": {"[1-210]": [1.0, 0.0, 0.0], "[0001]": [0.0, 1.0, 0.0]}, "atoms_A": [["Co", 1.227, 4.953, 7.576], ["Co", 0.0, 2.972, 8.188], ["Co", 0.0, 4.953, 9.624], ["Co", 1.227, 2.972, 10.319], ["Co", 1.227, 4.953, 11.755], ["Co", 0.0, 2.972, 12.445], ["Co", 0.0, 4.953, 13.881], ["Co", 1.227, 2.972, 14.576], ["Co", 1.227, 4.953, 16.012], ["Co", 0.0, 2.972, 16.624]], "their_moments_muB": [1.77, 1.64, 1.61, 1.6, 1.57, 1.57, 1.6, 1.61, 1.64, 1.77]}, "run_times": ["PBEsol relaxation of a bulk crystal, in VASP, 2 runs (2 atoms): 19 to 57 s each on 16 vCPUs (AMD EPYC).", "PBEsol bands of a bulk crystal, in VASP (2 atoms): 169 s on 16 vCPUs (AMD EPYC).", "r²SCAN relaxation of a bulk crystal, in VASP, 2 runs (2 atoms): 47 to 175 s each on 16 vCPUs (AMD EPYC).", "r²SCAN bands of a bulk crystal, in VASP (2 atoms): 511 s on 16 vCPUs (AMD EPYC).", "RPBE relaxation of a bulk crystal, in VASP, 2 runs (2 atoms): 31 to 58 s each on 16 vCPUs (AMD EPYC).", "RPBE bands of a bulk crystal, in VASP (2 atoms): 154 s on 16 vCPUs (AMD EPYC).", "PBEsol relaxation of a film, in VASP, 3 runs (10 atoms): 324 to 902 s each on 16 vCPUs (AMD EPYC, Intel Xeon).", "PBEsol single point of a film, in VASP, 4 runs (10 atoms): 246 to 4,892 s each on 16 vCPUs (AMD EPYC, Intel Xeon).", "PBEsol bands of a film, in VASP (10 atoms): 5,834 s on 16 vCPUs (AMD EPYC).", "PBEsol single point of a bulk crystal, in VASP (2 atoms): 218 s on 16 vCPUs (Intel Xeon).", "r²SCAN bands of a film, in VASP (10 atoms): 12,736 s on 16 vCPUs (AMD EPYC).", "r²SCAN single point of a film, in VASP (10 atoms): 2,566 s on 16 vCPUs (AMD EPYC).", "r²SCAN single point of a bulk crystal, in VASP (2 atoms): 397 s on 16 vCPUs (AMD EPYC).", "RPBE bands of a film, in VASP (10 atoms): 9,560 s on 16 vCPUs (Intel Xeon).", "RPBE single point of a film, in VASP (10 atoms): 743 s on 16 vCPUs (AMD EPYC).", "RPBE single point of a bulk crystal, in VASP (2 atoms): 263 s on 16 vCPUs (Intel Xeon)."]}